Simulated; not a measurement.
{"pair": "B–W", "atomic_numbers": [5, 74], "series": ["Short-range repulsion between B and another atom", "Short-range repulsion between W and another atom"], "about": "The energy of two neutral atoms as they're pushed together, over that of the separate atoms in the same method. It sets how an ion scatters and slows in plasma etching, sputtering and implantation. Each value is that of the lowest electronic state found with the nuclei at rest. A real collision can be too fast to stay in that state, and can eject electrons, and in a solid the neighbours change the last few eV.", "method": "All-electron calculations in PySCF, spin-unrestricted, with scalar relativity (spin-free X2C), Gaussian nuclei, density fitting and no spin–orbit coupling. The basis is Dyall's uncontracted all-electron triple-zeta one, to which we added even-tempered diffuse functions, and d and f functions in its gaps. It has no counterpoise correction. Of the functionals, r²SCAN is the main one, and only ωB97M-V has a term for dispersion.", "search": "At each distance r²SCAN searched the spins and the numbers of filled σ, π, δ and φ orbitals, in the like double-zeta basis, with real orbitals and the symmetry C2v. It moved one electron at a time, tried the neighbouring distances' configurations and orbitals, and tried opposite spins on the two atoms. The other methods ranked up to twelve of its configurations within 2 eV of its lowest, in that basis. Its own lowest few and each of theirs were then run in the triple-zeta basis, where each method gives its lowest. They all start from r²SCAN's orbitals, so they can miss a state that it puts higher or lacks, as where Hartree–Fock would part the two spins further, or slide into another of the same symmetry. No solution's stability was tested, so one may be a saddle point, and too high. For each free atom, up to eight within 2 eV were run in every method. A d-block atom was also run from every high-spin filling of its s and d orbitals, and of their hybrids. Under about 100 eV, Hartree–Fock then made a like search of its own for the pair, and gives the lower of its two results. MP2 and CCSD(T) weren't run on that search's states.", "correlated_methods": "CCSD(T) is unrestricted MP2 in the triple-zeta basis, plus the difference between CCSD(T) and MP2 in the double-zeta one, without its highest empty orbitals. For the pair it's the lowest over the configurations that are lowest in r²SCAN, ωB97M-V or MP2. A run with an amplitude over 0.6 has broken down, and isn't counted, for the pair or for an atom. CCSD(T) also needs the same Hartree–Fock determinant in both bases. So under 100 eV it isn't given where a jump in the difference between their MP2 correlation energies suggests otherwise, as at about 0.2% of points. MP2 and CCSD(T) correlate the outer 31 of the 79 electrons, and are given only at distances where a gap still lies between those and the rest. In MP2 tests of four heavy pairs that freeze shallow shells, that raised the repulsion by up to 4% at 20 to 110 eV, and by up to 16% at a few eV.", "formulas": "ZBL, Kr–C and Molière aren't calculations of this pair. They're the general screened Coulomb formulas that simulators of sputtering and implantation use, with the last two on Firsov's screening length, as in SDTrimSP's manual (Mutzke et al., report IPP 2019-02).", "numerical_checks": "A sample of 89 pairs was searched again, about twice as widely. Atoms with open d shells are the hardest to search, and there is one such atom in 39 of those pairs, and two in 14. Of the sample's 1845 distances, the second search was over 0.05 eV lower at 5 (at worst by 0.08 eV, for Mg–La at 2.2 Å, or 4% of its energy of 2.11 eV), and the first at 4 (at worst by 0.12 eV, for Br–Zr at 2 Å, or 7.1% of its energy of -1.67 eV). At 24 test geometries of 12 pairs, a much finer grid, exact integrals on the same density, and dropping fewer nearly dependent functions each moved r²SCAN's repulsion by at most 0.004 eV, and at most 0.7%.", "lab_check": "This sort of pair hasn't been checked against measurements, which we have only for pairs of noble gases. Pairs of noble gases missed our check against 26 curves of 14 pairs, which were fitted to the scattering of fast beams between 1954 and 1974, and mostly come from one review (Leonas, Sov. Phys. Usp. 15, 266 (1973)). At the middles of those curves, from 0.4 to 78 eV, r²SCAN's closest approach is off by a mean 5.4% (the mark was 5%, the signed mean is +3.7% and the worst 13%), CCSD(T)'s by 5.4% and the ZBL formula's by 9.7%. In its changes between pairs, of a mean 0.61 Å, r²SCAN is off by 21% (the mark was a third), with the right sign in 219 of the 222 over 0.1 Å.", "doubts": ["All the methods lack spin–orbit coupling, which is strong in W. In rough tests of six pairs with W, Pt, Pb or Bi (smeared r²SCAN without spin, in the double-zeta basis), it raised the repulsion by 8 to 48% at 2 to 5 eV, and moved it by up to 5% near 35 eV, and by at most 0.6% over 200 eV. So the last few eV are probably too low, and the free atom's spin needn't be the real one's."], "free_atoms_in_r²SCAN": {"B": {"spin": 1, "highest_filled_level_eV": -4.58}, "W": {"spin": 6, "highest_filled_level_eV": -4.3}}, "energies_eV": [{"distance_Å": 0.15, "r²SCAN": 10803.9, "LDA": 10797.6, "PBE0": 10801.8, "ωB97M-V": 10802.6, "Hartree–Fock": 10802.4, "MP2": 10802.3, "CCSD(T)": 10802.4, "ZBL": 11889.7, "Kr–C": 11175.0, "Molière": 10743.0}, {"distance_Å": 0.2, "r²SCAN": 5945.6, "LDA": 5941.2, "PBE0": 5944.4, "ωB97M-V": 5944.9, "Hartree–Fock": 5943.6, "MP2": 5943.1, "CCSD(T)": 5943.3, "ZBL": 6775.4, "Kr–C": 6340.5, "Molière": 6171.7}, {"distance_Å": 0.25, "r²SCAN": 3613.6, "LDA": 3609.3, "PBE0": 3613.1, "ωB97M-V": 3613.7, "Hartree–Fock": 3613.3, "MP2": 3612.3, "CCSD(T)": 3612.5, "ZBL": 4196.5, "Kr–C": 3927.5, "Molière": 3914.9}, {"distance_Å": 0.3, "r²SCAN": 2356.6, "LDA": 2352.0, "PBE0": 2356.6, "ωB97M-V": 2357.4, "Hartree–Fock": 2359.0, "MP2": 2356.7, "CCSD(T)": 2357.2, "ZBL": 2749.7, "Kr–C": 2574.9, "Molière": 2652.8}, {"distance_Å": 0.35, "r²SCAN": 1598.9, "LDA": 1594.2, "PBE0": 1599.2, "ωB97M-V": 1599.9, "Hartree–Fock": 1603.1, "MP2": 1598.8, "CCSD(T)": 1599.8, "ZBL": 1878.5, "Kr–C": 1757.6, "Molière": 1881.5}, {"distance_Å": 0.4, "r²SCAN": 1111.6, "LDA": 1107.2, "PBE0": 1112.0, "ωB97M-V": 1112.4, "Hartree–Fock": 1116.4, "MP2": 1110.9, "CCSD(T)": 1112.3, "ZBL": 1325.9, "Kr–C": 1237.1, "Molière": 1378.2}, {"distance_Å": 0.45, "r²SCAN": 790.9, "LDA": 786.8, "PBE0": 791.4, "ωB97M-V": 791.6, "Hartree–Fock": 795.8, "MP2": 789.8, "CCSD(T)": 791.4, "ZBL": 960.8, "Kr–C": 892.4, "Molière": 1033.5}, {"distance_Å": 0.5, "r²SCAN": 575.9, "LDA": 572.0, "PBE0": 576.4, "ωB97M-V": 576.5, "Hartree–Fock": 580.8, "MP2": 574.8, "CCSD(T)": 576.4, "ZBL": 711.5, "Kr–C": 657.0, "Molière": 788.5}, {"distance_Å": 0.6, "r²SCAN": 322.8, "LDA": 319.1, "PBE0": 323.1, "ωB97M-V": 323.2, "Hartree–Fock": 327.5, "MP2": 322.0, "CCSD(T)": 323.4, "ZBL": 410.6, "Kr–C": 374.1, "Molière": 476.1}, {"distance_Å": 0.7, "r²SCAN": 188.0, "LDA": 184.5, "PBE0": 188.1, "ωB97M-V": 188.1, "Hartree–Fock": 192.0, "MP2": 187.4, "CCSD(T)": 188.6, "ZBL": 249.6, "Kr–C": 224.2, "Molière": 297.2}, {"distance_Å": 0.8, "r²SCAN": 110.5, "LDA": 107.5, "PBE0": 110.5, "ωB97M-V": 110.5, "Hartree–Fock": 114.1, "MP2": 110.3, "CCSD(T)": 111.1, "ZBL": 157.7, "Kr–C": 139.7, "Molière": 189.8}, {"distance_Å": 0.9, "r²SCAN": 65.56, "LDA": 62.76, "PBE0": 65.48, "ωB97M-V": 65.39, "Hartree–Fock": 68.88, "MP2": 65.36, "CCSD(T)": 66.01, "ZBL": 102.6, "Kr–C": 89.69, "Molière": 123.2}, {"distance_Å": 1.0, "r²SCAN": 39.01, "LDA": 36.64, "PBE0": 39.01, "ωB97M-V": 38.91, "Hartree–Fock": 42.52, "MP2": 38.85, "CCSD(T)": 39.56, "ZBL": 68.42, "Kr–C": 58.89, "Molière": 81.04}, {"distance_Å": 1.1, "r²SCAN": 22.9, "LDA": 20.84, "PBE0": 22.93, "ωB97M-V": 22.82, "Hartree–Fock": 26.35, "MP2": 22.64, "CCSD(T)": 23.36, "ZBL": 46.54, "Kr–C": 39.35, "Molière": 53.84}, {"distance_Å": 1.2, "r²SCAN": 13.12, "LDA": 11.23, "PBE0": 13.17, "ωB97M-V": 12.92, "Hartree–Fock": 16.54, "MP2": 12.83, "CCSD(T)": 13.53, "ZBL": 32.23, "Kr–C": 26.65, "Molière": 36.06}, {"distance_Å": 1.3, "r²SCAN": 6.714, "LDA": 4.743, "PBE0": 6.707, "ωB97M-V": 6.352, "Hartree–Fock": 10.46, "MP2": 6.282, "CCSD(T)": 6.876, "ZBL": 22.67, "Kr–C": 18.24, "Molière": 24.33}, {"distance_Å": 1.4, "r²SCAN": 2.569, "LDA": 0.752, "PBE0": 2.632, "ωB97M-V": 2.342, "Hartree–Fock": 6.393, "MP2": 2.155, "CCSD(T)": 2.75, "ZBL": 16.18, "Kr–C": 12.59, "Molière": 16.51}, {"distance_Å": 1.5, "r²SCAN": -0.001, "LDA": -1.634, "PBE0": 0.149, "ωB97M-V": -0.016, "Hartree–Fock": 3.72, "MP2": -0.387, "ZBL": 11.7, "Kr–C": 8.754, "Molière": 11.26}, {"distance_Å": 1.6, "r²SCAN": -1.546, "LDA": -2.83, "PBE0": -1.308, "ωB97M-V": -1.136, "Hartree–Fock": 2.076, "MP2": -1.621, "CCSD(T)": -1.268, "ZBL": 8.566, "Kr–C": 6.12, "Molière": 7.715}, {"distance_Å": 1.8, "r²SCAN": -2.775, "LDA": -3.987, "PBE0": -2.588, "ωB97M-V": -2.266, "Hartree–Fock": 0.027, "MP2": -2.915, "CCSD(T)": -2.466, "ZBL": 4.747, "Kr–C": 3.032, "Molière": 3.663}], "closest_approach": {"about": "The turning point of a head-on collision with that energy in the centre-of-mass frame, by interpolating each method's energies.", "values": [{"energy_eV": 1, "distance_Å": {"r²SCAN": 1.455, "LDA": 1.392, "PBE0": 1.46, "ωB97M-V": 1.449, "Hartree–Fock": 1.662, "MP2": 1.438, "ZBL": 2.396, "Kr–C": 2.124, "Molière": 2.156}, "formulas'_errors_in_%_of_r²SCAN's_distance": {"ZBL": 64.7, "Kr–C": 46.0, "Molière": 48.2}, "of_the_methods_but_Hartree–Fock": {"spread_in_%_of_r²SCAN's_distance": 4.6, "against_ZBL": "all stop the atoms closer together"}}, {"energy_eV": 3, "distance_Å": {"r²SCAN": 1.387, "LDA": 1.338, "PBE0": 1.389, "ωB97M-V": 1.379, "Hartree–Fock": 1.542, "MP2": 1.375, "CCSD(T)": 1.392, "ZBL": 1.965, "Kr–C": 1.803, "Molière": 1.854}, "formulas'_errors_in_%_of_r²SCAN's_distance": {"ZBL": 41.7, "Kr–C": 30.0, "Molière": 33.7}, "of_the_methods_but_Hartree–Fock": {"spread_in_%_of_r²SCAN's_distance": 3.9, "against_ZBL": "all stop the atoms closer together"}}, {"energy_eV": 10, "distance_Å": {"r²SCAN": 1.243, "LDA": 1.216, "PBE0": 1.244, "ωB97M-V": 1.239, "Hartree–Fock": 1.31, "MP2": 1.238, "CCSD(T)": 1.248, "ZBL": 1.55, "Kr–C": 1.463, "Molière": 1.531}, "formulas'_errors_in_%_of_r²SCAN's_distance": {"ZBL": 24.7, "Kr–C": 17.7, "Molière": 23.2}, "of_the_methods_but_Hartree–Fock": {"spread_in_%_of_r²SCAN's_distance": 2.5, "against_ZBL": "all stop the atoms closer together"}}, {"energy_eV": 30, "distance_Å": {"r²SCAN": 1.05, "LDA": 1.036, "PBE0": 1.05, "ωB97M-V": 1.049, "Hartree–Fock": 1.073, "MP2": 1.048, "CCSD(T)": 1.053, "ZBL": 1.22, "Kr–C": 1.169, "Molière": 1.247}, "formulas'_errors_in_%_of_r²SCAN's_distance": {"ZBL": 16.2, "Kr–C": 11.4, "Molière": 18.8}, "of_the_methods_but_Hartree–Fock": {"spread_in_%_of_r²SCAN's_distance": 1.6, "against_ZBL": "all stop the atoms closer together"}}, {"energy_eV": 100, "distance_Å": {"r²SCAN": 0.819, "LDA": 0.814, "PBE0": 0.819, "ωB97M-V": 0.819, "Hartree–Fock": 0.826, "MP2": 0.819, "CCSD(T)": 0.82, "ZBL": 0.906, "Kr–C": 0.875, "Molière": 0.95}, "formulas'_errors_in_%_of_r²SCAN's_distance": {"ZBL": 10.6, "Kr–C": 6.8, "Molière": 15.9}, "of_the_methods_but_Hartree–Fock": {"spread_in_%_of_r²SCAN's_distance": 0.8, "against_ZBL": "all stop the atoms closer together"}}, {"energy_eV": 300, "distance_Å": {"r²SCAN": 0.613, "LDA": 0.611, "PBE0": 0.613, "ωB97M-V": 0.613, "Hartree–Fock": 0.616, "MP2": 0.613, "CCSD(T)": 0.614, "ZBL": 0.662, "Kr–C": 0.642, "Molière": 0.698}, "formulas'_errors_in_%_of_r²SCAN's_distance": {"ZBL": 8.0, "Kr–C": 4.7, "Molière": 13.8}, "of_the_methods_but_Hartree–Fock": {"spread_in_%_of_r²SCAN's_distance": 0.4, "against_ZBL": "all stop the atoms closer together"}}, {"energy_eV": 1000, "distance_Å": {"r²SCAN": 0.4152, "LDA": 0.4146, "PBE0": 0.4153, "ωB97M-V": 0.4153, "Hartree–Fock": 0.4159, "MP2": 0.4151, "CCSD(T)": 0.4153, "ZBL": 0.4436, "Kr–C": 0.4322, "Molière": 0.4559}, "formulas'_errors_in_%_of_r²SCAN's_distance": {"ZBL": 6.8, "Kr–C": 4.1, "Molière": 9.8}, "of_the_methods_but_Hartree–Fock": {"spread_in_%_of_r²SCAN's_distance": 0.2, "against_ZBL": "all stop the atoms closer together"}}, {"energy_eV": 3000, "distance_Å": {"r²SCAN": 0.271, "LDA": 0.2708, "PBE0": 0.271, "ωB97M-V": 0.271, "Hartree–Fock": 0.271, "MP2": 0.271, "CCSD(T)": 0.271, "ZBL": 0.2892, "Kr–C": 0.2813, "Molière": 0.2834}, "formulas'_errors_in_%_of_r²SCAN's_distance": {"ZBL": 6.7, "Kr–C": 3.8, "Molière": 4.6}, "of_the_methods_but_Hartree–Fock": {"spread_in_%_of_r²SCAN's_distance": 0.1, "against_ZBL": "all stop the atoms closer together"}}]}, "momentum_transfer_cross_section": {"about": "The classical scattering integral of 1 − cos θ over the impact area, at that energy in the centre-of-mass frame, by our own quadrature. A calculated curve counts only where it's positive, so the pair's attraction is left out. The nuclear stopping is the energy that the moving atom loses to one at rest, integrated over the impact area, and so is that area times half its loss in a head-on collision. It's for the elements' mean masses, and leaves out electronic stopping.", "values": [{"energy_eV": 100, "area_Å²": {"r²SCAN": 2.5, "LDA": 2.46, "PBE0": 2.5, "ωB97M-V": 2.5, "Hartree–Fock": 2.54, "MP2": 2.5, "CCSD(T)": 2.51, "ZBL": 3.11, "Kr–C": 2.9, "Molière": 3.38}, "formulas'_errors_in_%_of_r²SCAN's_area": {"ZBL": 24.5, "Kr–C": 15.9, "Molière": 35.0}, "nuclear_stopping": {"B on W": {"energy_in_the_laboratory_eV": 106, "eV_Å²": {"r²SCAN": 27.8, "ZBL": 34.6}}, "W on B": {"energy_in_the_laboratory_eV": 1801, "eV_Å²": {"r²SCAN": 472.0, "ZBL": 588.0}}}}, {"energy_eV": 300, "area_Å²": {"r²SCAN": 1.47, "LDA": 1.46, "PBE0": 1.47, "ωB97M-V": 1.47, "Hartree–Fock": 1.48, "MP2": 1.47, "CCSD(T)": 1.47, "ZBL": 1.72, "Kr–C": 1.62, "Molière": 1.92}, "formulas'_errors_in_%_of_r²SCAN's_area": {"ZBL": 17.4, "Kr–C": 10.1, "Molière": 30.7}, "nuclear_stopping": {"B on W": {"energy_in_the_laboratory_eV": 318, "eV_Å²": {"r²SCAN": 48.9, "ZBL": 57.4}}, "W on B": {"energy_in_the_laboratory_eV": 5402, "eV_Å²": {"r²SCAN": 832.0, "ZBL": 977.0}}}}, {"energy_eV": 1000, "area_Å²": {"r²SCAN": 0.71, "LDA": 0.707, "PBE0": 0.71, "ωB97M-V": 0.71, "Hartree–Fock": 0.712, "MP2": 0.709, "CCSD(T)": 0.71, "ZBL": 0.814, "Kr–C": 0.77, "Molière": 0.887}, "formulas'_errors_in_%_of_r²SCAN's_area": {"ZBL": 14.6, "Kr–C": 8.5, "Molière": 25.0}, "nuclear_stopping": {"B on W": {"energy_in_the_laboratory_eV": 1059, "eV_Å²": {"r²SCAN": 78.9, "ZBL": 90.4}}, "W on B": {"energy_in_the_laboratory_eV": 18006, "eV_Å²": {"r²SCAN": 1340.0, "ZBL": 1540.0}}}}, {"energy_eV": 3000, "area_Å²": {"r²SCAN": 0.324, "LDA": 0.323, "PBE0": 0.324, "ωB97M-V": 0.324, "Hartree–Fock": 0.324, "MP2": 0.324, "CCSD(T)": 0.324, "ZBL": 0.367, "Kr–C": 0.348, "Molière": 0.372}, "formulas'_errors_in_%_of_r²SCAN's_area": {"ZBL": 13.4, "Kr–C": 7.6, "Molière": 14.7}, "nuclear_stopping": {"B on W": {"energy_in_the_laboratory_eV": 3176, "eV_Å²": {"r²SCAN": 108.0, "ZBL": 122.0}}, "W on B": {"energy_in_the_laboratory_eV": 54019, "eV_Å²": {"r²SCAN": 1840.0, "ZBL": 2080.0}}}}]}, "electronic_states": {"about": "In r²SCAN. The screening is the energy as a share of the bare nuclei's repulsion. The spin is the excess of electrons with one spin over those with the other, or 2S. Where S² is well over S(S + 1), the determinant mixes several spin states, and its spin needn't be the true ground state's. Other methods' spins are given where their lowest configuration's differs. A dipole is positive if the second atom's end is. The next configuration's energy is over the lowest's, and is given only where one that was run lies within 1 eV. It has to differ in its numbers of σ, π, δ or φ electrons, or of doubly filled orbitals.", "values": [{"distance_Å": 0.15, "screening": 0.304, "electrons": "27 σ, 32 π, 16 δ, 4 φ", "spin": 1, "S²": 0.75, "highest_filled_level_eV": -5.41, "dipole_D": 0.41, "next_configuration_eV": 0.84, "starts_tried": 7}, {"distance_Å": 0.2, "screening": 0.223, "electrons": "27 σ, 32 π, 16 δ, 4 φ", "spin": 1, "S²": 0.75, "highest_filled_level_eV": -4.95, "dipole_D": 0.47, "next_configuration_eV": 0.26, "starts_tried": 9}, {"distance_Å": 0.25, "screening": 0.17, "electrons": "28 σ, 32 π, 15 δ, 4 φ", "spin": 1, "S²": 0.75, "highest_filled_level_eV": -6.19, "dipole_D": 1.06, "next_configuration_eV": 0.35, "starts_tried": 7}, {"distance_Å": 0.3, "screening": 0.133, "electrons": "28 σ, 32 π, 15 δ, 4 φ", "spin": 1, "S²": 0.75, "highest_filled_level_eV": -6.23, "dipole_D": 1.24, "starts_tried": 7}, {"distance_Å": 0.35, "screening": 0.105, "electrons": "28 σ, 32 π, 15 δ, 4 φ", "spin": 1, "S²": 0.75, "highest_filled_level_eV": -5.35, "dipole_D": 1.31, "starts_tried": 7}, {"distance_Å": 0.4, "screening": 0.0835, "electrons": "28 σ, 32 π, 15 δ, 4 φ", "spin": 1, "S²": 0.75, "highest_filled_level_eV": -4.5, "dipole_D": 1.27, "starts_tried": 10}, {"distance_Å": 0.45, "screening": 0.0668, "electrons": "28 σ, 32 π, 15 δ, 4 φ", "spin": 1, "S²": 0.75, "highest_filled_level_eV": -3.86, "dipole_D": 1.3, "starts_tried": 14}, {"distance_Å": 0.5, "screening": 0.054, "electrons": "28 σ, 32 π, 15 δ, 4 φ", "spin": 1, "S²": 0.75, "highest_filled_level_eV": -3.41, "dipole_D": 1.45, "starts_tried": 14}, {"distance_Å": 0.6, "screening": 0.0364, "electrons": "28 σ, 32 π, 15 δ, 4 φ", "spin": 1, "S²": 0.75, "highest_filled_level_eV": -2.87, "dipole_D": 1.98, "spin_in_other_methods": {"Hartree–Fock": 3}, "next_configuration_eV": 0.69, "starts_tried": 14}, {"distance_Å": 0.7, "screening": 0.0247, "electrons": "28 σ, 32 π, 15 δ, 4 φ", "spin": 1, "S²": 0.75, "highest_filled_level_eV": -2.63, "dipole_D": 2.53, "spin_in_other_methods": {"Hartree–Fock": 3}, "next_configuration_eV": 0.15, "starts_tried": 17}, {"distance_Å": 0.8, "screening": 0.0166, "electrons": "29 σ, 32 π, 14 δ, 4 φ", "spin": 3, "S²": 3.76, "highest_filled_level_eV": -3.84, "dipole_D": -0.17, "spin_in_other_methods": {"MP2": 1}, "next_configuration_eV": 0.26, "starts_tried": 17}, {"distance_Å": 0.9, "screening": 0.0111, "electrons": "29 σ, 32 π, 14 δ, 4 φ", "spin": 3, "S²": 3.77, "highest_filled_level_eV": -4.06, "dipole_D": -0.24, "next_configuration_eV": 0.59, "starts_tried": 19}, {"distance_Å": 1.0, "screening": 0.00732, "electrons": "29 σ, 32 π, 14 δ, 4 φ", "spin": 3, "S²": 3.82, "highest_filled_level_eV": -4.05, "dipole_D": 0.92, "starts_tried": 19}, {"distance_Å": 1.1, "screening": 0.00473, "electrons": "29 σ, 32 π, 14 δ, 4 φ", "spin": 3, "S²": 3.84, "highest_filled_level_eV": -4.16, "dipole_D": 2.58, "next_configuration_eV": 0.9, "starts_tried": 16}, {"distance_Å": 1.2, "screening": 0.00295, "electrons": "29 σ, 32 π, 14 δ, 4 φ", "spin": 3, "S²": 3.85, "highest_filled_level_eV": -4.03, "dipole_D": 3.17, "spin_in_other_methods": {"LDA": 1, "ωB97M-V": 1}, "next_configuration_eV": 0.19, "starts_tried": 20}, {"distance_Å": 1.3, "screening": 0.00164, "electrons": "30 σ, 32 π, 13 δ, 4 φ", "spin": 1, "S²": 1.14, "highest_filled_level_eV": -4.53, "dipole_D": 2.87, "spin_in_other_methods": {"Hartree–Fock": 3}, "next_configuration_eV": 0.26, "starts_tried": 18}, {"distance_Å": 1.4, "screening": 0.000675, "electrons": "30 σ, 32 π, 13 δ, 4 φ", "spin": 1, "S²": 1.33, "highest_filled_level_eV": -4.69, "dipole_D": 3.13, "spin_in_other_methods": {"Hartree–Fock": 3}, "next_configuration_eV": 0.33, "starts_tried": 20}, {"distance_Å": 1.5, "screening": -2.63e-07, "electrons": "30 σ, 32 π, 13 δ, 4 φ", "spin": 1, "S²": 1.53, "highest_filled_level_eV": -4.83, "dipole_D": 3.24, "spin_in_other_methods": {"Hartree–Fock": 3}, "next_configuration_eV": 0.57, "starts_tried": 20}, {"distance_Å": 1.6, "screening": -0.000464, "electrons": "30 σ, 32 π, 13 δ, 4 φ", "spin": 3, "S²": 3.77, "highest_filled_level_eV": -5.1, "dipole_D": 2.55, "spin_in_other_methods": {"MP2": 1, "CCSD(T)": 1}, "next_configuration_eV": 0.68, "starts_tried": 26}, {"distance_Å": 1.8, "screening": -0.000938, "electrons": "30 σ, 32 π, 13 δ, 4 φ", "spin": 3, "S²": 3.8, "highest_filled_level_eV": -5.14, "dipole_D": 2.92, "spin_in_other_methods": {"PBE0": 5, "Hartree–Fock": 5, "MP2": 1, "CCSD(T)": 1}, "next_configuration_eV": 0.02, "starts_tried": 26}]}, "convergence_with_the_basis": [{"distance_Å": 0.25, "r²SCAN_eV": {"double_zeta": 3628.0, "triple_zeta": 3613.6, "quadruple_zeta": 3610.2}, "triple_over_quadruple_in_%": 0.1}, {"distance_Å": 0.6, "r²SCAN_eV": {"double_zeta": 327.1, "triple_zeta": 322.8, "quadruple_zeta": 322.3}, "triple_over_quadruple_in_%": 0.2}, {"distance_Å": 1.1, "r²SCAN_eV": {"double_zeta": 23.58, "triple_zeta": 22.9, "quadruple_zeta": 22.72}, "triple_over_quadruple_in_%": 0.8}, {"distance_Å": 1.4, "r²SCAN_eV": {"double_zeta": 2.775, "triple_zeta": 2.569, "quadruple_zeta": 2.523}, "triple_over_quadruple_in_%": 1.8}], "against_VASP": {"about": "How close VASP's PAW files can come. These are other runs than those above: r²SCAN without spin and with Fermi smearing of 0.3 eV, for the pair and its atoms, so that both codes treat spin and occupations alike. The values are free energies. VASP had its PBE-made files, a cubic box of 11 Å and the stated cutoff. Its error is against PySCF with all electrons, and includes those of its frozen cores, its overlapping spheres, its cutoff and its box, and that of PySCF's basis. The box's reached 3.5% in tests with Cs, at 3 eV. VASP's error is given as a percentage only where the all-electron repulsion is over 3 eV. A null is a run that didn't converge or finish, as VASP's may not where its spheres overlap far.", "values": [{"distance_Å": 0.7, "all_electrons_eV": 185.3, "VASP_eV": {"B and W at 400 eV": 94.32, "B and W_sv at 400 eV": 177.9, "B_h_GW and W_sv_GW at 900 eV": 164.6}, "error_in_%": {"B and W at 400 eV": -49.1, "B and W_sv at 400 eV": -4.0, "B_h_GW and W_sv_GW at 900 eV": -11.2}}, {"distance_Å": 0.8, "all_electrons_eV": 108.1, "VASP_eV": {"B and W at 400 eV": 63.72, "B and W_sv at 400 eV": 110.5, "B_h_GW and W_sv_GW at 900 eV": 100.9}, "error_in_%": {"B and W at 400 eV": -41.0, "B and W_sv at 400 eV": 2.2, "B_h_GW and W_sv_GW at 900 eV": -6.6}}, {"distance_Å": 0.9, "all_electrons_eV": 63.28, "VASP_eV": {"B and W at 400 eV": 42.87, "B and W_sv at 400 eV": 67.61, "B_h_GW and W_sv_GW at 900 eV": 61.15}, "error_in_%": {"B and W at 400 eV": -32.3, "B and W_sv at 400 eV": 6.8, "B_h_GW and W_sv_GW at 900 eV": -3.4}}, {"distance_Å": 1.0, "all_electrons_eV": 37.29, "VASP_eV": {"B and W at 400 eV": 27.83, "B and W_sv at 400 eV": 40.26, "B_h_GW and W_sv_GW at 900 eV": 36.51}, "error_in_%": {"B and W at 400 eV": -25.4, "B and W_sv at 400 eV": 7.9, "B_h_GW and W_sv_GW at 900 eV": -2.1}}, {"distance_Å": 1.1, "all_electrons_eV": 21.21, "VASP_eV": {"B and W at 400 eV": 16.83, "B and W_sv at 400 eV": 22.76, "B_h_GW and W_sv_GW at 900 eV": 20.89}, "error_in_%": {"B and W at 400 eV": -20.6, "B and W_sv at 400 eV": 7.3, "B_h_GW and W_sv_GW at 900 eV": -1.5}}, {"distance_Å": 1.2, "all_electrons_eV": 10.86, "VASP_eV": {"B and W at 400 eV": 9.06, "B and W_sv at 400 eV": 11.63, "B_h_GW and W_sv_GW at 900 eV": 10.78}, "error_in_%": {"B and W at 400 eV": -16.6, "B and W_sv at 400 eV": 7.1, "B_h_GW and W_sv_GW at 900 eV": -0.7}}, {"distance_Å": 1.3, "all_electrons_eV": 4.287, "VASP_eV": {"B and W at 400 eV": 3.716, "B and W_sv at 400 eV": 4.654, "B_h_GW and W_sv_GW at 900 eV": 4.276}, "error_in_%": {"B and W at 400 eV": -13.3, "B and W_sv at 400 eV": 8.6, "B_h_GW and W_sv_GW at 900 eV": -0.2}}, {"distance_Å": 1.4, "all_electrons_eV": 0.208, "VASP_eV": {"B and W at 400 eV": 0.101, "B and W_sv at 400 eV": 0.375, "B_h_GW and W_sv_GW at 900 eV": 0.209}}, {"distance_Å": 1.5, "all_electrons_eV": -2.244, "VASP_eV": {"B and W at 400 eV": -2.223, "B and W_sv at 400 eV": -2.156, "B_h_GW and W_sv_GW at 900 eV": -2.239}}, {"distance_Å": 1.6, "all_electrons_eV": -3.629, "VASP_eV": {"B and W at 400 eV": -3.587, "B and W_sv at 400 eV": -3.568, "B_h_GW and W_sv_GW at 900 eV": -3.618}}, {"distance_Å": 1.8, "all_electrons_eV": -4.58, "VASP_eV": {"B and W at 400 eV": -4.542, "B and W_sv at 400 eV": -4.539, "B_h_GW and W_sv_GW at 900 eV": -4.565}}, {"distance_Å": 2.0, "all_electrons_eV": -4.407, "VASP_eV": {"B and W at 400 eV": -4.372, "B and W_sv at 400 eV": -4.378, "B_h_GW and W_sv_GW at 900 eV": -4.393}}]}, "notes_on_the_results": {"doubts": ["CCSD(T) isn't given at 1.5 Å, where it probably missed its lowest state."]}, "run_times": ["a free atom's levels in PySCF, in r²SCAN and then Hartree–Fock, to choose its frozen core, 2 runs (1 atoms): 2 to 18 s each on 16 vCPUs (AMD EPYC).", "all-electron runs of a free atom in PySCF: a search of its configurations in r²SCAN, and then LDA, PBE0, ωB97M-V, Hartree–Fock, MP2 and CCSD(T), 2 runs (1 atoms): 5 to 309 s each on 16 vCPUs (AMD EPYC).", "all-electron runs of the pair at each distance in PySCF: a search of its configurations in r²SCAN, and then LDA, PBE0, ωB97M-V, Hartree–Fock, MP2 and CCSD(T) (2 atoms): 3,759 s on 32 vCPUs (Intel Xeon).", "a search of the pair's configurations, in all-electron Hartree–Fock in PySCF (2 atoms): 1,830 s on 16 vCPUs (AMD EPYC).", "all-electron runs of a free atom in PySCF, from each high-spin filling of its s and d orbitals: r²SCAN, LDA, PBE0, ωB97M-V, Hartree–Fock, MP2 and CCSD(T) (1 atoms): 292 s on 16 vCPUs (Intel Xeon).", "a wider search of the pair's configurations, in all-electron r²SCAN in PySCF (2 atoms): 1,172 s on 32 vCPUs (Intel Xeon).", "all-electron r²SCAN single points without spin in PySCF, of the pair and its atoms (2 atoms): 114 s on 16 vCPUs (AMD EPYC)."]}